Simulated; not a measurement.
{"formula": "Ba3Ho4O9", "space_group": "R32", "property": "spontaneous polarisation and its reversal", "method": {"name": "the symmetry of the structure as r²SCAN relaxed it, within 0.03 Å", "program": "our DFT code", "known_error": "A shallow polar well can be lost in this method, as that of SbSI, a real ferroelectric, was in our tests."}, "notes": ["The remaining notes are on the crystal's structure and ground state.", "Ho is calculated as trivalent, with its 4f electrons held in the core, so their moment and levels are left out. Its PAW file is pslibrary's, regenerated with an added f projector that was set by agreement with VASP.", "The gap in r²SCAN is usually too narrow, but the 4f levels that are left out, above all Pr's and Tb's, can really lie inside a wide gap, and make the real one narrower still."], "caution": "The crystal's structure or ground state is in some doubt; see the notes after the results.", "structure": {"cell": {"a": 6.066, "c": 25.263}, "sites": [["Ba", "3a", 0, 0, 0], ["Ba", "6c", 0, 0, 0.4174], ["Ho", "6c", 0, 0, 0.1568], ["Ho", "6c", 0, 0, 0.2819], ["O", "9d", 0.4393, 0, 0], ["O", "18f", 0.0135, 0.5643, 0.4438]], "relaxed_in": "r²SCAN", "starting_structure": "a calculated one from the Materials Project"}, "values": {"spontaneous_polarisation_μC_per_cm2": 0}, "ground_state": {"method": "r²SCAN", "program": "our DFT code", "energy_above_hull_meV_per_atom": 24, "magnetic_order_without_4f_moments": "none"}, "notes_on_the_results": {"notes": ["The polar starting structure relaxes into one that isn't polar, and so has nothing to reverse.", "The remaining notes are on the crystal's structure and ground state.", "The crystal's relaxation began in space group R3 with 16 atoms in the primitive cell, and ended within 0.03 Å of the higher symmetry of space group R32.", "The crystal lies 24 meV per atom above another structure of this formula, one from our own calculations in space group R-3c."]}}